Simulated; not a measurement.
{"formula": "C12H12N4S2", "space_group": "P-1", "property": "electric field gradients and quadrupole couplings", "method": {"name": "r²SCAN+rVV10", "program": "dft", "known_error": "In our tests on 74 crystals, 83 quadrupole couplings of various elements lay typically 10% from the measured ones, and within 25% four times in five, though small ones can be far off."}, "notes": ["The gradients are for atoms at rest. Vzz is the tensor's principal value of largest size. A coupling is the size of eQVzz/h, for the isotope's tabulated quadrupole moment Q (Stone, IAEA, INDC(NDS)-0833, 2021). A site's number counts its element's sites in the structure's order.", "Our tests had no ²H, and no ¹⁴N in a molecule. Where water or a CH₃, NH₃ or NH₄ group turns, a measured coupling is an average, and can be far smaller.", "The remaining notes are on the crystal's structure and ground state.", "In a crystal of molecules, the gap in r²SCAN+rVV10 was typically 35 to 45% narrower than by G₀W₀ in our tests."], "caution": "Some of these results are doubtful; see the notes after them.", "values": {"sites": {"C1": {"Vzz_1e21_V_per_m2": 3.38, "asymmetry": 0.36}, "C2": {"Vzz_1e21_V_per_m2": 3.45, "asymmetry": 0.08}, "C3": {"Vzz_1e21_V_per_m2": 3.28, "asymmetry": 0.36}, "C4": {"Vzz_1e21_V_per_m2": 3.45, "asymmetry": 0.07}, "C5": {"Vzz_1e21_V_per_m2": 2.8, "asymmetry": 0.09}, "C6": {"Vzz_1e21_V_per_m2": 2.87, "asymmetry": 0.12}, "C7": {"Vzz_1e21_V_per_m2": 2.89, "asymmetry": 0.11}, "C8": {"Vzz_1e21_V_per_m2": 2.92, "asymmetry": 0.09}, "C9": {"Vzz_1e21_V_per_m2": 3.09, "asymmetry": 0.59}, "C10": {"Vzz_1e21_V_per_m2": 3.19, "asymmetry": 0.63}, "C11": {"Vzz_1e21_V_per_m2": 3.1, "asymmetry": 0.62}, "C12": {"Vzz_1e21_V_per_m2": 3.13, "asymmetry": 0.64}, "H1": {"Vzz_1e21_V_per_m2": 2.8, "asymmetry": 0.08, "isotope": "2H", "quadrupole_coupling_size_MHz": 0.193, "highest_NQR_line_MHz": 0.149}, "H2": {"Vzz_1e21_V_per_m2": 3.31, "asymmetry": 0.12, "isotope": "2H", "quadrupole_coupling_size_MHz": 0.229, "highest_NQR_line_MHz": 0.178}, "H3": {"Vzz_1e21_V_per_m2": 2.91, "asymmetry": 0.08, "isotope": "2H", "quadrupole_coupling_size_MHz": 0.201, "highest_NQR_line_MHz": 0.154}, "H4": {"Vzz_1e21_V_per_m2": 3.29, "asymmetry": 0.13, "isotope": "2H", "quadrupole_coupling_size_MHz": 0.228, "highest_NQR_line_MHz": 0.178}, "H5": {"Vzz_1e21_V_per_m2": 2.91, "asymmetry": 0.08, "isotope": "2H", "quadrupole_coupling_size_MHz": 0.201, "highest_NQR_line_MHz": 0.155}, "H6": {"Vzz_1e21_V_per_m2": 2.8, "asymmetry": 0.07, "isotope": "2H", "quadrupole_coupling_size_MHz": 0.194, "highest_NQR_line_MHz": 0.149}, "H7": {"Vzz_1e21_V_per_m2": 2.27, "asymmetry": 0.19, "isotope": "2H", "quadrupole_coupling_size_MHz": 0.157, "highest_NQR_line_MHz": 0.125}, "H8": {"Vzz_1e21_V_per_m2": 2.28, "asymmetry": 0.19, "isotope": "2H", "quadrupole_coupling_size_MHz": 0.157, "highest_NQR_line_MHz": 0.125}, "H9": {"Vzz_1e21_V_per_m2": 2.79, "asymmetry": 0.08, "isotope": "2H", "quadrupole_coupling_size_MHz": 0.193, "highest_NQR_line_MHz": 0.148}, "H10": {"Vzz_1e21_V_per_m2": 2.74, "asymmetry": 0.07, "isotope": "2H", "quadrupole_coupling_size_MHz": 0.189, "highest_NQR_line_MHz": 0.145}, "H11": {"Vzz_1e21_V_per_m2": 2.73, "asymmetry": 0.08, "isotope": "2H", "quadrupole_coupling_size_MHz": 0.189, "highest_NQR_line_MHz": 0.145}, "H12": {"Vzz_1e21_V_per_m2": 2.73, "asymmetry": 0.06, "isotope": "2H", "quadrupole_coupling_size_MHz": 0.189, "highest_NQR_line_MHz": 0.145}, "N1": {"Vzz_1e21_V_per_m2": -3.66, "asymmetry": 0.81, "Vzz_axis": "at 89° to the line to its nearest atom, an H", "isotope": "14N", "quadrupole_coupling_size_MHz": 1.81, "highest_NQR_line_MHz": 1.72}, "N2": {"Vzz_1e21_V_per_m2": -3.35, "asymmetry": 0.86, "Vzz_axis": "at 89° to the line to its nearest atom, an H", "isotope": "14N", "quadrupole_coupling_size_MHz": 1.65, "highest_NQR_line_MHz": 1.6}, "N3": {"Vzz_1e21_V_per_m2": -8.78, "asymmetry": 0.28, "Vzz_axis": "at 59° to its shortest bond (to C)", "isotope": "14N", "quadrupole_coupling_size_MHz": 4.34, "highest_NQR_line_MHz": 3.56}, "N4": {"Vzz_1e21_V_per_m2": -8.77, "asymmetry": 0.3, "Vzz_axis": "at 58° to its shortest bond (to C)", "isotope": "14N", "quadrupole_coupling_size_MHz": 4.33, "highest_NQR_line_MHz": 3.57}, "S1": {"Vzz_1e21_V_per_m2": 18.4, "asymmetry": 0.95, "isotope": "33S", "quadrupole_coupling_size_MHz": 30.8, "highest_NQR_line_MHz": 17.6}, "S2": {"Vzz_1e21_V_per_m2": -18.7, "asymmetry": 0.92, "isotope": "33S", "quadrupole_coupling_size_MHz": 31.3, "highest_NQR_line_MHz": 17.8}}}, "structure": {"cell": {"a": 7.375, "b": 7.651, "c": 11.605, "alpha": 109.49, "beta": 93.87, "gamma": 97.07}, "sites": [["C", "2i", 0.0933, 0.0548, 0.0118], ["C", "2i", 0.0955, 0.5598, 0.0165], ["C", "2i", 0.0964, 0.0469, 0.5101], ["C", "2i", 0.0983, 0.5531, 0.5154], ["C", "2i", 0.1551, 0.2022, 0.1224], ["C", "2i", 0.1793, 0.095, 0.4177], ["C", "2i", 0.2054, 0.0932, 0.6226], ["C", "2i", 0.2171, 0.016, 0.9239], ["C", "2i", 0.3311, 0.3016, 0.1391], ["C", "2i", 0.3612, 0.1805, 0.4397], ["C", "2i", 0.3858, 0.1801, 0.6366], ["C", "2i", 0.3894, 0.1238, 0.9482], ["H", "2i", 0.068, 0.2439, 0.1954], ["H", "2i", 0.0828, 0.5661, 0.3458], ["H", "2i", 0.1054, 0.065, 0.3279], ["H", "2i", 0.1386, 0.4367, 0.8426], ["H", "2i", 0.1522, 0.0643, 0.7], ["H", "2i", 0.1829, 0.9017, 0.8368], ["H", "2i", 0.3006, 0.6691, 0.4368], ["H", "2i", 0.3288, 0.6057, 0.9347], ["H", "2i", 0.3809, 0.4161, 0.2246], ["H", "2i", 0.4285, 0.217, 0.3686], ["H", "2i", 0.4723, 0.2171, 0.7234], ["H", "2i", 0.4879, 0.0952, 0.8812], ["N", "2i", 0.1667, 0.5984, 0.4259], ["N", "2i", 0.1972, 0.5311, 0.9256], ["N", "2i", 0.4472, 0.2655, 0.0537], ["N", "2i", 0.4646, 0.2227, 0.5471], ["S", "2i", 0.1622, 0.7145, 0.1587], ["S", "2i", 0.2132, 0.606, 0.6552]], "relaxed_in": "r²SCAN+rVV10", "starting_structure": "a measured one from the Crystallography Open Database"}, "ground_state": {"method": "r²SCAN+rVV10", "program": "dft", "energy_above_hull_meV_per_atom": 189, "magnetic_order": "none"}, "notes_on_the_results": {"notes": ["By Löwdin's projections, N1's p orbital along the axis of Vzz holds 1.51 electrons, and the two across it 1.31 each on average; N3's p orbital along the axis of Vzz holds 1.57 electrons, and the two across it 1.16 each on average; N4's p orbital along the axis of Vzz holds 1.57 electrons, and the two across it 1.16 each on average. These counts move charge from anions to cations, so they compare only between sites with like neighbours, and to about 0.03 electron. In our tests such counts followed large changes of a gradient, but not always those of about 10%.", "Where the asymmetry is near 1, Vzz's sign and axis say little.", "The remaining notes are on the crystal's structure and ground state.", "Its volume ends 7% smaller than in the measured structure from which it began. The calculation leaves out thermal and zero-point expansion."]}, "run_times": {"this_property": ["r²SCAN+rVV10 single point with electric field gradients (60 atoms, 75 k-points): 38 s on 16 vCPUs (Intel Xeon).", "r²SCAN+rVV10 single point (60 atoms, 75 k-points): 58 s on 16 vCPUs (Intel Xeon).", "Together these used 26 vCPU-minutes."]}}